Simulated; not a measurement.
{"formula": "Y3Mg3PtGe2", "space_group": "P-62m", "property": "electric field gradients and quadrupole couplings", "method": {"name": "r²SCAN", "program": "dft", "known_error": "These runs use's own PAW data, which differ from the ground state's."}, "notes": ["The gradients are for atoms at rest. Vzz is the tensor's principal value of largest size. A coupling is the size of eQVzz/h, for the isotope's tabulated quadrupole moment Q (Stone, IAEA, INDC(NDS)-0833, 2021).", "Spin–orbit coupling is left out, which can move the gradients at and beside Pt. In our tests it moved some heavy elements' by next to nothing, and Bi's in Bi₂Se₃ by over half.", "We haven't compared a gradient at Pt with measurement, so the known error doesn't cover it."], "caution": "Some of these results are doubtful; see the notes after them.", "structure": {"cell": {"a": 7.262, "c": 4.262}, "sites": [["Y", "3f", 0.4133, 0, 0], ["Mg", "3g", 0.7614, 0, 0.5], ["Pt", "1a", 0, 0, 0], ["Ge", "2d", "1/3", "2/3", 0.5]], "relaxed_in": "r²SCAN", "starting_structure": "a guess, made by putting other elements into another crystal's structure, and relaxing or resizing it with learned potentials"}, "values": {"sites": {"Y": {"Vzz_1e21_V_per_m2": -1.68, "asymmetry": 1.0}, "Mg": {"Vzz_1e21_V_per_m2": 1.16, "asymmetry": 0.87, "isotope": "25Mg", "quadrupole_coupling_size_MHz": 5.58, "highest_NQR_line_MHz": 1.51}, "Pt": {"Vzz_1e21_V_per_m2": 15.0, "asymmetry": 0.0, "Vzz_axis": "along c"}, "Ge": {"Vzz_1e21_V_per_m2": -4.34, "asymmetry": 0.0, "isotope": "73Ge", "quadrupole_coupling_size_MHz": 20.6, "highest_NQR_line_MHz": 3.43}}}, "ground_state": {"method": "r²SCAN", "program": "dft", "energy_above_hull_meV_per_atom": 0, "magnetic_order": "none"}, "notes_on_the_results": {"notes": ["By Löwdin's projections in the DFT code, Pt's d orbitals hold 9.25 electrons, and dxy + dx²−y² − (dxz + dyz)/2 − dz² is −0.06, with z along the axis of Vzz. These counts move charge from anions to cations, so they compare only between sites with like neighbours, and to about 0.03 electron. A positive imbalance makes Vzz more positive, but uneven p orbitals, which aren't counted, often outweigh it.", "The gradient at Pt is what is left of large parts that cancel.", "At Y, Mg and Ge, a coarser mesh of k-points may change the gradient by up to a quarter, or by 0.04 × 10²¹ V/m² where it is small.", "Where the asymmetry is near 1, Vzz's sign and axis say little."]}, "run_times": {"this_property": ["r²SCAN single point with electric field gradients (9 atoms, 2,736 k-points): 3.4 min on 4 vCPUs (Intel Xeon).", "r²SCAN single point with electric field gradients on a coarser k-mesh as a check (9 atoms, 1,215 k-points): 65 s on 4 vCPUs (Intel Xeon).", "r²SCAN single point (9 atoms, 588 k-points): 22 s on 4 vCPUs (AMD EPYC).", "Together these used 19 vCPU-minutes."]}}